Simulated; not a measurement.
{"formula": "NbCuGe2", "space_group": "P4/nmm", "property": "plasma frequency and Fermi velocity", "method": {"name": "r²SCAN", "program": "The DFT code and BoltzTraP2 26.3.1", "known_error": "In our tests on 28 metals, its plasma frequencies missed the measured ones by 13% in the median and were mostly too high, most of all in the magnets Fe and FeSn, at 1.7 and 2.6 times the measured."}, "notes": ["BoltzTraP2 interpolated the bands from 2639 irreducible k-points. The sums over the Fermi surface are at 300 K, without spin–orbit coupling. The plasma frequency is Drude's, unscreened. All electrons are taken to have one mean free path λ, which isn't calculated. Correlations that make electrons heavier are left out."], "values": {"plasma_frequency_eV": 1.88, "rms_fermi_velocity_1e5_m_per_s": 2.75, "resistivity_times_mean_free_path_1e-16_ohm_m2": 45.6, "lowest_plasma_frequency_eV": 1.76, "highest_plasma_frequency_eV": 1.93, "resistivity_times_mean_free_path_along_best_axis_1e-16_ohm_m2": 42.1, "resistivity_times_mean_free_path_along_worst_axis_1e-16_ohm_m2": 54.7}, "structure": {"origin_choice": 2, "cell": {"a": 3.676, "c": 8.969}, "sites": [["Nb", "2c", 0.25, 0.25, 0.2722], ["Cu", "2a", 0.75, 0.25, 0], ["Ge", "2b", 0.75, 0.25, 0.5], ["Ge", "2c", 0.25, 0.25, 0.8176]], "relaxed_in": "r²SCAN", "starting_structure": "a calculated one, made by putting other elements into a structure from the Materials Project or the Crystallography Open Database and relaxing it with the learned potential PET-OMat"}, "ground_state": {"method": "r²SCAN", "program": "dft", "energy_above_hull_meV_per_atom": 0, "magnetic_order": "none"}, "notes_on_the_results": {"notes": ["The plasma frequency is 1.93 eV in the ab plane and 1.76 along c, with a root mean square of 1.88. On their own k-mesh, these sums have 0.27 states per eV and atom at the Fermi level.", "The resistivity times λ is 42.1 × 10⁻¹⁶ Ω m² in the ab plane and 54.7 along c, with a harmonic mean of 45.6."]}, "run_times": {"this_property": ["r²SCAN single point with band energies, 2 runs (8 atoms, 384 k-points): 15 s (bands at 72 k-points) and 19 s (bands at 165 k-points) on 4 vCPUs (AMD EPYC).", "r²SCAN single point with band energies, 8 runs (8 atoms, 384 k-points): from 8 s (bands at 320 k-points) to 17 s (bands at 1,319 k-points) on 16 vCPUs (AMD EPYC), summing to 94 s.", "BoltzTraP2, band interpolation and Boltzmann transport, 5 runs (8 atoms, 5 bands): from 3 s (72 irreducible k-points) to 45 s (2,639 irreducible k-points) on 4 vCPUs (Intel Xeon), summing to 63 s.", "Together these used 32 vCPU-minutes."]}}